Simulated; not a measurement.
{"conductor": "Zr3Al (L12)", "grain_boundary": "asymmetric 48.9° boundary (1 -4 0)/(-10 -2 7) (Σ51)", "series": ["Asymmetric high-angle grain boundaries in Zr3Al (L12)", "The asymmetric 48.9° boundary (1 -4 0)/(-10 -2 7) (Σ51) in cubic conductors"], "method_of_the_energies": "Plane-wave PAW DFT in our DFT code, at 0 K, without vibrations or spin–orbit coupling. The periodic cell has 348 atoms, and two boundaries about 16 Å apart, which an inversion makes alike. r²SCAN relaxed its atoms (to 0.015 eV/Å, on a coarser mesh, and without the program's test for saddles) and its third vector. The energies are single points on a mesh of 12 k-points in the whole zone, in a single layer along the normal, with a Gaussian smearing of 0.15 eV extrapolated to none, and with the search for lower electronic states on. Those in PBEsol and RPBE are on r²SCAN's structures, scaled evenly to each method's own bulk volume. The plane waves fade out smoothly around 450 eV in r²SCAN, 450 eV in PBEsol and 450 eV in RPBE. The boundary's energy is the excess over the perfect crystal, on the same k-points in the plane, so that much of their error cancels.", "method_of_the_resistance": "Landauer transmission at zero bias between two semi-infinite perfect crystals, from plane-wave PAW DFT in our DFT code, in r²SCAN, PBEsol and LAK (the meta-GGA of Lebeda, Aschebrock and Kümmel), all on one structure. The junction's potential comes from a slab of 516 atoms, with about 15 Å or more of each crystal, k-points that span 38 Å or more, a Gaussian smearing of 0.1 eV and no search for lower electronic states. Each crystal's potential comes from a bulk run of its own. The plane waves fade out smoothly around 300 eV in r²SCAN, 300 eV in PBEsol and 570 eV in LAK. The conductance per area, G, is averaged over the electrons' energies at 300 K, with the atoms at rest, and is summed over 26 inequivalent k-points in r²SCAN, on a fixed mesh of 8×6. With G₁ and G₂ the perfect crystals' ballistic conductances, the specific resistance is 1/G − (1/G₁ + 1/G₂)/2, a formula that takes the arriving electrons' directions to be randomised. 1 fΩ m² is 10⁻¹⁵ Ω m². The junction is one boundary of the periodic cell, cut midway to the next on each side, and not relaxed again. The program's second, refined self-consistent run was left out.", "structure_found_by": "Learned potentials only proposed the structures. 4 independent searches, and one more from their best, made 9,979 trials on the learned NEP89 and PET-MAD-XS, many with annealing, that varied the grains' slide and the boundary's number of atoms, and exchanged unlike atoms, at the crystal's own composition. The learned PET-MAD ranked the best, and another learned potential annealed the lowest again. r²SCAN relaxed 20 candidates, and this is the lowest that ended soundly, as the relaxation's mesh ranked them. No larger repeat was tried, and the search kept the boundary to a layer about 10 Å thick.", "tests": "These tests began from our usual meshes, which have a single layer of k-points along the normal. We tested one randomly drawn high-angle boundary in each of nine conductors, in r²SCAN. Grains about 1.7 times as thick changed the energy by at most 3%. Outside MoSi2, they changed the resistance by 4% in Cu and by under 2% in the rest. In six, 18 Å of each crystal in place of 11, and a finer sum over k-points, each changed the resistance by under 1%. MoSi2's changed by 7% with a longer slab and by 2% with a finer sum. Searches twice as long, from other seeds, changed the energy by at most 1.9% for eight boundaries in elemental metals and eight in compounds, but two of their resistances by 5 and 9%. For one boundary each in CoAl, RhAl, IrAl, NiSi and NiSi2, 22 Å of each crystal in place of 15 changed the resistance by at most 0.4%, though a crystal's potential had strayed by up to 0.5 eV. On 15 ordered grain boundaries in 11 conductors, 25 Å of each crystal in the slab changed the resistance by at most 0.5%. As a second code, SIESTA with TBtrans repeated 21 of our smaller general boundaries and faults in PBEsol, on the same structures and by the same formula. Of those, 9 had guests, and all were drawn at random. Our DFT code's whole resistance differed from SIESTA's by a median 0.9%, and by at most 19%.", "lab_check": "We found no usable measurement of the resistance of a boundary or fault in such a compound. On elemental metals' clean boundaries this method missed its lab check, as in earlier studies, since real polycrystals resisted up to several times as much. These energies haven't been compared with measurements.", "geometry": {"chosen": "At random, from the boundaries with unlike planes on the two sides that fit a small periodic cell, are turned by over 15° and lie over 10° from a symmetric one, leaving out those near Σ3 to Σ11. It stands for a general boundary, but isn't a draw from a real film's.", "lower grain": {"plane": "(1 -4 0)", "along_x": "[0 0 -1]"}, "upper grain": {"plane": "(-10 -2 7)", "along_x": "[-1 -2 -2]"}, "disorientation_deg": 48.9, "that_smallest_equivalent_rotation's_axis_from_the_boundary's_normal_deg": 46, "sigma": 51, "largest_strain_of_either_grain_in_the_plane_percent": 0.0, "r²SCAN_lattice_constants_A": [4.377, 4.377, 4.377]}, "doubts": ["Some of these results are doubtful; see the notes after them."], "energy_J_m2": {"r²SCAN": 1.03, "PBEsol": 1.08, "RPBE": 0.95}, "resistance": {"r²SCAN": {"specific_resistance_fOhm_m2": 3.05, "conductance_per_fOhm_m2": 0.2004, "perfect_crystal's_ballistic_conductance_per_fOhm_m2": {"lower grain": 0.523, "upper grain": 0.508}, "percent_of_channels_reflected": {"lower grain": 61.6, "upper grain": 60.6}, "percent_that_must_reflect_for_want_of_a_channel_at_the_same_wavevector_of_this_cell": {"lower grain": 9.0, "upper grain": 7.0}, "change_in_the_resistance_on_every_other_k_point_percent": -0.7}, "PBEsol": {"specific_resistance_fOhm_m2": 2.99, "conductance_per_fOhm_m2": 0.2025, "perfect_crystal's_ballistic_conductance_per_fOhm_m2": {"lower grain": 0.517, "upper grain": 0.508}, "percent_of_channels_reflected": {"lower grain": 60.8, "upper grain": 60.1}, "percent_that_must_reflect_for_want_of_a_channel_at_the_same_wavevector_of_this_cell": {"lower grain": 10.0, "upper grain": 8.0}, "change_in_the_resistance_on_every_other_k_point_percent": -1.4}, "LAK": {"specific_resistance_fOhm_m2": 3.12, "conductance_per_fOhm_m2": 0.1989, "perfect_crystal's_ballistic_conductance_per_fOhm_m2": {"lower grain": 0.53, "upper grain": 0.517}, "percent_of_channels_reflected": {"lower grain": 62.5, "upper grain": 61.6}, "percent_that_must_reflect_for_want_of_a_channel_at_the_same_wavevector_of_this_cell": {"lower grain": 10.0, "upper grain": 7.0}, "change_in_the_resistance_on_every_other_k_point_percent": -0.8}}, "its_range_across_methods_as_percent_of_their_mean": 4.3, "resistivity_that_one_such_boundary_across_a_line_every_10_nm_would_add_uOhm_cm": {"r²SCAN": 30.5, "PBEsol": 29.9, "LAK": 31.2}, "resistance_over_that_of_a_wall_that_scatters_every_electron_at_random": {"r²SCAN": 1.6, "PBEsol": 1.5, "LAK": 1.6}, "copper_by_the_same_methods": {"of": "the same boundary", "specific_resistance_fOhm_m2": {"r²SCAN": 0.196, "PBEsol": 0.195, "LAK": 0.204}, "this_one's_over_that": {"r²SCAN": 16, "PBEsol": 15, "LAK": 15}}, "another_form_of_this_boundary": {"about": "In r²SCAN, the highest form on which one of the searches ended, as the relaxation's mesh ranked them.", "energy_J_m2": 1.09, "specific_resistance_fOhm_m2": 3.08}, "the_boundary": {"about": "In r²SCAN, against the perfect crystal with as many atoms. An atom is disturbed if its dozen or so nearest neighbours lie, as a root mean square, over 0.31 Å from their places on either side, where one of the wrong element counts as missing.", "repeat's_area_A2": 237.0, "excess_volume_A3_per_A2": 0.26, "disturbed_atoms_per_nm2": 31.6, "thickness_of_their_layer_A": 8.1, "change_in_pairs_within_3.74_A_per_nm2": {"Al–Al": 0.8, "Al–Zr": -11.4, "Zr–Zr": 0.0}, "shortest_distances_A": {"Al–Al": {"here": 2.55, "in_the_bulk": 4.38}, "Al–Zr": {"here": 2.72, "in_the_bulk": 3.1}, "Zr–Zr": {"here": 2.74, "in_the_bulk": 3.1}}, "roomiest_hole's_distance_to_its_atoms_A": {"here": 2.42, "in_the_bulk": 2.19}}, "structure": {"repeat_in_the_plane_A": [[13.1323, 0.0, 0.0], [0.0, 18.0487, 0.0]], "lower_crystal": {"fills_the_heights_below_A": -0.265, "vectors_A": [[-4.3774, 0.0, 0.0], [0.0, -18.0487, 0.0], [0.0, 4.2468, 1.0617]], "atoms_A": [["Zr", 4.377, 9.555, -2.123], ["Zr", 6.566, 11.679, -1.593], ["Zr", 4.377, 11.148, 0.531], ["Al", 6.566, 9.024, 0.0]]}, "atoms_between_A": [["Zr", 8.782, 0.017, -0.051], ["Al", 10.94, 9.015, -0.014], ["Al", 6.566, 9.024, 0.0], ["Zr", 0.0, 0.0, 0.0], ["Al", 2.192, 9.034, 0.014], ["Zr", 4.351, -0.017, 0.051], ["Zr", 2.161, 2.14, 0.418], ["Zr", 6.528, 2.106, 0.45], ["Zr", 10.988, 2.089, 0.503], ["Zr", 0.03, 11.182, 0.555], ["Zr", 4.384, 11.183, 0.616], ["Zr", 8.752, 11.178, 0.659], ["Zr", 4.367, 4.237, 0.932], ["Zr", -0.015, 4.209, 0.962], ["Zr", 8.753, 4.212, 0.967], ["Al", 2.205, 13.291, 1.173], ["Al", 10.953, 13.271, 1.203], ["Al", 6.576, 13.3, 1.237], ["Zr", 6.556, 6.351, 1.469], ["Zr", 2.209, 6.348, 1.486], ["Zr", 10.927, 6.357, 1.527], ["Zr", 4.363, 15.423, 1.659], ["Zr", 8.742, 15.4, 1.692], ["Zr", 0.031, 15.411, 1.746], ["Zr", 8.746, 8.459, 2.02], ["Zr", 0.038, 8.485, 2.07], ["Zr", 4.379, 8.506, 2.071], ["Al", 10.936, 17.498, 2.151], ["Al", 6.544, 17.509, 2.176], ["Al", 2.153, 17.557, 2.188], ["Zr", 8.7, 1.565, 2.542], ["Zr", 4.358, 1.623, 2.602], ["Zr", 10.991, 10.516, 2.614], ["Zr", 0.014, 1.588, 2.688], ["Zr", 2.189, 10.575, 2.692], ["Zr", 6.57, 10.606, 2.697], ["Al", 6.532, 3.703, 3.057], ["Al", 10.939, 3.72, 3.111], ["Al", 2.194, 3.701, 3.114], ["Zr", 0.076, 12.699, 3.253], ["Zr", 4.367, 12.703, 3.304], ["Zr", 8.788, 12.874, 3.477], ["Zr", 4.369, 5.79, 3.568], ["Zr", 0.009, 5.838, 3.593], ["Zr", 8.765, 5.85, 3.6], ["Zr", 10.949, 14.936, 3.738], ["Zr", 6.362, 14.905, 3.913], ["Zr", 2.392, 14.867, 3.933], ["Al", 6.557, 7.903, 4.138], ["Zr", 4.272, 17.159, 4.176], ["Al", 2.227, 7.912, 4.229], ["Al", 10.969, 7.906, 4.231], ["Zr", 0.088, 17.05, 4.389], ["Zr", 8.618, 16.88, 4.391], ["Zr", 10.759, 1.035, 4.615], ["Zr", 8.751, 9.918, 4.67], ["Zr", 6.558, 1.096, 4.713], ["Zr", 0.124, 9.903, 4.881], ["Zr", 4.383, 10.096, 4.916], ["Zr", 2.276, 1.201, 4.943], ["Zr", 8.679, 3.265, 5.016], ["Al", 11.11, 11.892, 5.093], ["Zr", 13.091, 3.281, 5.216], ["Zr", 4.487, 3.262, 5.278], ["Al", 6.582, 12.144, 5.367], ["Al", 2.266, 12.07, 5.614], ["Zr", 2.18, 5.293, 5.645], ["Zr", 6.604, 5.272, 5.658], ["Zr", 10.882, 5.338, 5.738], ["Zr", 0.296, 14.255, 5.82], ["Zr", 4.417, 7.233, 6.167], ["Al", 10.857, 16.74, 6.268], ["Zr", 0.026, 7.164, 6.393], ["Al", 5.85, 16.652, 6.43], ["Zr", 8.691, 7.262, 6.487], ["Zr", 4.442, 13.987, 6.533], ["Zr", 6.621, 9.286, 6.727], ["Zr", 10.67, 14.004, 6.818], ["Zr", 2.366, 16.558, 6.831], ["Zr", 10.858, 9.37, 6.843], ["Zr", 7.659, 14.541, 6.859], ["Al", 10.707, 2.748, 6.888], ["Zr", 12.871, 0.804, 6.891], ["Zr", 2.458, 9.189, 7.065], ["Zr", 9.043, 11.822, 7.085], ["Al", 6.824, 2.736, 7.131], ["Zr", 8.889, 0.63, 7.25], ["Zr", 12.944, 11.607, 7.355], ["Al", 2.367, 3.034, 7.368], ["Zr", 4.752, 0.996, 7.654], ["Zr", 12.685, 15.794, 8.207], ["Al", 6.217, 6.535, 8.221], ["Zr", 12.802, 3.882, 8.263], ["Zr", 8.634, 4.521, 8.312], ["Zr", 6.43, 11.894, 8.319], ["Zr", 1.737, 13.708, 8.394], ["Al", 7.117, 17.124, 8.675], ["Zr", 2.713, 6.261, 8.745], ["Zr", 0.26, 8.699, 8.771], ["Al", 8.589, 9.604, 8.786], ["Zr", 2.036, 0.715, 8.989], ["Zr", 5.03, 3.94, 8.992], ["Zr", 3.624, 11.421, 9.0], ["Zr", 9.58, 15.502, 9.012], ["Zr", 10.88, 7.218, 9.037], ["Zr", 4.308, 16.572, 9.186], ["Al", 10.274, 2.311, 9.363], ["Zr", 5.518, 9.126, 9.503], ["Al", 11.753, 13.214, 9.506], ["Zr", 12.308, 0.248, 9.832], ["Zr", 6.554, 14.527, 9.842], ["Zr", 7.24, 1.877, 9.844], ["Al", 0.094, 5.839, 10.106], ["Zr", 8.794, 12.568, 10.168], ["Zr", 8.088, 7.145, 10.187], ["Zr", 0.802, 11.112, 10.219], ["Al", 1.502, 16.192, 10.28], ["Zr", 2.16, 3.544, 10.311], ["Zr", 10.981, 10.284, 10.336], ["Al", 2.768, 8.784, 10.473], ["Zr", 9.385, 17.789, 10.619], ["Al", 4.368, 1.312, 10.735], ["Zr", 10.33, 5.033, 10.747], ["Zr", 3.644, 13.967, 10.757], ["Zr", 5.027, 6.596, 10.975], ["Al", 5.802, 11.881, 11.194], ["Zr", 11.669, 15.738, 11.216], ["Zr", 12.49, 2.959, 11.33], ["Al", 7.311, 4.497, 11.356], ["Zr", 6.494, 17.209, 11.481], ["Zr", 13.075, 8.35, 11.541], ["Zr", 0.746, 13.668, 11.682], ["Zr", 8.021, 9.85, 11.7], ["Zr", 1.492, 0.82, 11.835], ["Al", 8.735, 15.104, 11.918], ["Zr", 2.249, 6.165, 11.996], ["Zr", 9.467, 2.385, 12.147], ["Zr", 2.887, 11.417, 12.169], ["Al", 10.234, 7.729, 12.198], ["Zr", 3.65, 16.695, 12.279], ["Zr", 4.415, 3.981, 12.319], ["Zr", 10.916, 12.934, 12.375], ["Zr", 5.077, 9.252, 12.603], ["Al", 11.67, 0.303, 12.711], ["Zr", 5.81, 14.574, 12.869], ["Zr", 6.556, 1.856, 12.921], ["Zr", 12.448, 5.671, 12.973], ["Al", -0.014, 10.935, 13.068], ["Zr", 7.305, 7.132, 13.071], ["Zr", 8.01, 12.455, 13.287], ["Zr", 0.756, 16.241, 13.292], ["Al", 1.507, 3.511, 13.352], ["Zr", 8.729, 17.77, 13.553], ["Zr", 2.136, 8.784, 13.604], ["Zr", 9.522, 5.048, 13.653], ["Zr", 10.228, 10.334, 13.754], ["Al", 2.918, 14.074, 13.758], ["Zr", 3.673, 1.329, 13.864], ["Al", 4.397, 6.644, 14.025], ["Zr", 10.939, 15.642, 14.072], ["Zr", 5.095, 11.92, 14.219], ["Zr", 11.694, 2.959, 14.256], ["Al", 5.821, 17.238, 14.428], ["Zr", 6.599, 4.507, 14.514], ["Zr", 12.372, 8.277, 14.566], ["Zr", 0.002, 13.561, 14.619], ["Al", 7.302, 9.792, 14.682], ["Zr", 0.744, 0.85, 14.803], ["Zr", 8.012, 15.104, 14.937], ["Zr", 1.485, 6.138, 15.021], ["Al", 8.765, 2.389, 15.083], ["Zr", 2.221, 11.437, 15.205], ["Zr", 9.471, 7.667, 15.25], ["Zr", 2.929, 16.736, 15.333], ["Al", 10.22, 12.977, 15.405], ["Zr", 3.7, 4.004, 15.422], ["Zr", 4.387, 9.295, 15.653], ["Zr", 10.953, 0.271, 15.653]], "upper_crystal": {"fills_the_heights_above_A": 15.742, "vectors_A": [[13.1323, 0.0, 0.0], [0.0, 18.0487, 0.0], [1.4591, -7.4318, 0.3539]], "atoms_A": [["Zr", 4.387, 9.295, 15.653], ["Zr", 5.117, 9.295, 12.645], ["Zr", 5.117, 11.949, 14.238], ["Al", 7.305, 9.826, 14.768]]}}, "notes_on_the_results": {"doubts": ["Atoms in the middle between the two boundaries lie up to 0.2 Å from the crystal's sites, so the junction is strained where it meets the perfect crystals, and a longer cell may give other values."]}, "run_times": ["r²SCAN relaxation of the bulk, in our DFT code (4 atoms): 8 s on one H100.", "search for the boundary's low forms, on the learned potentials NEP89, PET-MAD-XS and PET-MAD, 5 runs: 8,309 to 8,451 s each on 32 vCPUs (AMD EPYC, Intel Xeon).", "anneals by molecular dynamics, and relaxations with a learned potential, and not DFT, 3 runs (340 to 352 atoms): 619 to 727 s each on one shared H100.", "r²SCAN relaxation of a form of the boundary, in our DFT code, 20 runs (340 to 352 atoms): 23 to 46 s each on one H100.", "r²SCAN single points of the grains' perfect crystals, in our DFT code, 2 runs (4 atoms): 9 to 21 s each on one H100.", "r²SCAN single point of the bicrystal, in our DFT code, 2 runs (340 to 348 atoms): 279 to 651 s each on one H100.", "PBEsol relaxation of the bulk, in our DFT code (4 atoms): 8 s on one H100.", "PBEsol single point of the bicrystal, in our DFT code (348 atoms): 88 s on one H100.", "PBEsol single points of the grains' perfect crystals, in our DFT code (4 atoms): 12 s on one H100.", "RPBE relaxation of the bulk, in our DFT code (4 atoms): 7 s on one H100.", "RPBE single point of the bicrystal, in our DFT code (348 atoms): 104 s on one H100.", "RPBE single points of the grains' perfect crystals, in our DFT code (4 atoms): 13 s on one H100.", "r²SCAN transmission in our DFT code, 2 runs (512 to 516 atoms): 477 to 498 s each on one H100.", "PBEsol transmission in our DFT code (516 atoms): 529 s on one H100.", "LAK transmission in our DFT code (516 atoms): 1,497 s on one H100."]}